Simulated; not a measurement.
{"formula": "SnO", "space_group": "Cmce", "property": "refractive index and optical absorption", "method": {"name": "r²SCAN+rVV10 by independent particles, moved to HSE06's gap, without excitons, local fields, phonons or spin–orbit coupling", "program": "dft", "known_error": "In our tests on 54 crystals with direct gaps over 1.2 eV, it missed the refractive index measured below the gap by 3% on average, while Abbe numbers were about a quarter too high, and absorption near the edge was often only half the measured."}, "notes": ["Local fields would lower the index and the absorption most for light polarised perpendicular to its layers. In our tests on four layered semiconductors, that index less the one within the layers was 0.2 to 0.6 too high, so a large birefringence may be half the real one, and a small one many times too small or of the wrong sign.", "The onsets share the error of HSE06's gap. In our tests on 31 oxides and halides of Zn, Cd, Ga, In, Ge, Sn or Sb, HSE06's gap was nearly always narrower than the measured one, by 0.55 eV on average.", "Coordinates of k are in the reciprocal axes of the conventional cell.", "The remaining notes are on the crystal's structure and ground state.", "The gap in r²SCAN+rVV10 is typically 20 to 30% too narrow, by our tests."], "caution": "Some of these results are doubtful; see the notes after them.", "values": {"refractive_index_at_long_wavelengths": 2.62, "electronic_permittivity": 6.85, "refractive_index_at_589_nm": 2.93, "refractive_index_at_589_nm_by_polarisation": {"along a": 3.14, "along b": 2.98, "along c": 2.65}, "birefringence_at_long_wavelengths": 0.292, "birefringence_at_589_nm": 0.495, "abbe_number": null, "onset_of_direct_absorption_at_1_per_μm_eV": 2.5, "onset_above_band_gap_eV": 0.41, "onset_of_direct_absorption_at_10_per_μm_eV": 2.73, "direct_absorption_at_589_nm_per_μm": 0, "efficiency_of_an_ideal_solar_cell_0.5_μm_thick_by_direct_absorption_percent": 10.0}, "measured": ["Measured on SnO (P4/nmm): refractive index 2.78 (at 589 nm)."], "structure": {"cell": {"a": 4.508, "b": 5.163, "c": 12.143}, "sites": [["Sn", "8f", 0, 0.1799, 0.1142], ["O", "8f", 0, 0.2209, 0.9392]], "relaxed_in": "r²SCAN+rVV10", "starting_structure": "a calculated one from the Materials Project"}, "ground_state": {"method": "r²SCAN+rVV10", "program": "dft", "energy_above_hull_meV_per_atom": 191, "magnetic_order": "none"}, "notes_on_the_results": {"notes": ["Every transition is moved up by 0.45 eV, which makes the least direct gap 2.50 eV, as in HSE06. The band gap in HSE06 is 2.09 eV, and without phonons nothing is absorbed between the two.", "The transition across r²SCAN+rVV10's least direct gap, at a point near k = (0.37, 0.38, 0.02), is allowed: its Kane energy 2|p|²/m is 3.3 eV, as a mean over polarisations (6.2 along a, 3.7 along b and 0.00 along c).", "Some polarisation reaches 1 per μm at 2.50 eV, and at 3.07 eV all of them do, a spread of 0.56 eV. By axis, it is first reached at 2.50 eV along a, 2.50 eV along b and 3.07 eV along c.", "Up to 10 eV, the mean ε₂, smoothed, has peaks of 11 at 3.8 eV and 6.2 at 5.9 eV.", "The mean index rises by 0.5070 from 656 to 486 nm, for an Abbe number of 3.8, which doesn't count, since the crystal absorbs at or near those wavelengths.", "Sunlight (AM1.5G) offers 12.6 mA/cm² above the band gap of 2.09 eV, of which a film 500 nm thick on a mirror, with no reflection at its front, absorbs 6.1. With only the radiative loss of a perfect absorber with that gap, a film's efficiency would be 10.0%. That counts only direct absorption. With so indirect a gap a real film also absorbs with a phonon's help, as silicon does, and could be far more efficient.", "The remaining notes are on the crystal's structure and ground state.", "The crystal's relaxation began in space group Cmc2_1 with 8 atoms in the primitive cell, and ended within 0.03 Å of the higher symmetry of space group Cmce.", "Another structure of this formula, a measured one (COD 1100021) in space group P4/nmm, lies 152 meV per atom below the crystal."]}, "run_times": {"this_property": ["HSE06 single point with band energies (8 atoms, 98 k-points, bands at 5 k-points): 71 s on 16 vCPUs (Intel Xeon).", "r²SCAN+rVV10 single point with independent-particle optics, 2 runs (8 atoms, 128 k-points): 33 s (1 k-point for the optics, 13 empty bands) and 65 s (29 empty bands) on 4 vCPUs.", "Together these used 25 vCPU-minutes."]}}